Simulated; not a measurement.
{"formula": "Mg4In5", "space_group": "I4/mmm", "property": "Bader charges", "method": {"name": "r²SCAN, with Bader's analysis of the density", "program": "our DFT code", "known_error": "In our tests on over 100 crystals, our DFT code's and VASP's mean charges of an element differed by 0.01 e in the median, and by about 0.3 e at most, in perchlorates, where our DFT code's match a calculation with all the electrons."}, "notes": ["Sites are numbered by element in the order of the structure's list, and are given only where an element's atoms differ by 0.05 e or more.", "A Bader charge is not an oxidation state: in a salt it's usually smaller, and in an alloy it also counts how the atoms share the space.", "Our own script averages the atoms' charges, and gives any maximum of the density on a bond between two like atoms of a non-metal or metalloid to those atoms.", "Electrons between the atoms, as in an electride, count as an atom's unless the density has a maximum there."], "values": {"mean_charges_e": {"Mg": 1.01, "In": -0.81}, "charges_of_unlike_sites_e": {"In1": -0.58, "In2": -0.87}, "mean_basin_volumes_Å3": {"Mg": 12.7, "In": 32.1}}, "structure": {"cell": {"a": 9.578, "c": 4.608}, "sites": [["Mg", "8i", 0.3319, 0, 0], ["In", "2a", 0, 0, 0], ["In", "8h", 0.3304, 0.3304, 0]], "relaxed_in": "r²SCAN", "starting_structure": "a calculated one from the Alexandria database"}, "ground_state": {"method": "r²SCAN", "program": "our DFT code", "energy_above_hull_meV_per_atom": 44, "magnetic_order": "none"}, "run_times": {"this_property": ["Our DFT code, r²SCAN single point with Bader charges (9 atoms, 648 k-points): 25 s on 4 vCPUs (AMD EPYC)."]}}